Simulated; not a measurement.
{"formula": "Ca5P8", "space_group": "C2/m", "property": "point defect", "of": {"defect": "Ca vacancy", "site": ["Ca", "2a", 0, 0, 0]}, "method": {"name": "r²SCAN supercell at one k-point, searched from several starting structures in PBEsol, corrected for its size, and set against HSE06's band edges", "program": "VASP 6.6.1, with our DFT code for the band edges and the permittivity, and pydefect 0.10.1 for the correction", "known_error": "This sort of defect wasn't checked systematically, but donors' levels deeper than 0.1 eV were 0.4 eV from measured ones on average, and anion vacancies' 0.6 eV; formation energies were 0.5 eV off for Schottky and Frenkel pairs, nearly all in halides, and a like calculation of neutral oxygen vacancies was 0.8 eV off."}, "notes": ["Each charge's spin was chosen in PBEsol, at a k-point that splits degenerate levels, so a higher one may be the true one.", "The remaining notes are on the crystal's structure and ground state.", "The gap in r²SCAN is typically 20 to 30% too narrow, by our tests."], "caution": "Some of these results are doubtful; see the notes after them.", "values": {"host_band_gap_eV": 1.88, "stable_charges": null, "transition_levels": [{"charges": "-1/-2", "above_valence_band_eV": null, "below_conduction_band_eV": null}], "formation_energy_with_fermi_level_at_valence_band_top_eV": {"-1": null, "-2": 3.9}, "formation_energy_with_fermi_level_in_mid_gap_eV": 2.02, "growth_for_these_energies": {"favours_the_defect": "most", "chemical_potentials_from_elements_at_0_K_eV": {"Ca": -2.58}, "in_equilibrium_with": ["solid CaP₃ from the Materials Project"]}, "opposite_growth": {"chemical_potentials_from_elements_at_0_K_eV": {"Ca": -2.16}, "in_equilibrium_with": ["solid CaP from the Materials Project"], "adds_to_formation_energy_eV": 0.43}}, "structure": {"cell": {"a": 6.911, "b": 11.901, "c": 7.487, "beta": 108.2}, "sites": [["Ca", "2a", 0, 0, 0], ["Ca", "4g", 0, 0.325, 0], ["Ca", "4h", 0, 0.1654, 0.5], ["P", "4i", 0.2784, 0, 0.7422], ["P", "4i", 0.4475, 0, 0.3366], ["P", "8j", 0.2315, 0.3476, 0.7401]], "relaxed_in": "r²SCAN", "starting_structure": "a calculated one from the Materials Project"}, "ground_state": {"method": "r²SCAN", "program": "our DFT code", "energy_above_hull_meV_per_atom": 0, "magnetic_order": "none"}, "notes_on_the_results": {"notes": ["Charges from +2 to −2 were calculated, in a supercell of 52 atoms whose images lie 10.9 Å apart. There, at one mean-value k-point, away from Γ, VASP relaxed 13 defect structures with PBEsol, and then, with r²SCAN, the best at each charge that the defect held. A relaxation stops, often at its first step in the second functional, once it is predicted to gain under 4 meV more in the first or 8 meV in the second, and that gain is counted. One that runs out of steps may have up to 50 meV left. The size correction (after Kumagai and Oba) uses a static permittivity of 13.9 to 18.7 by axis. Of three sites it is on the one that is lowest at a charge of 0, by 0.15 and 0.73 eV in PBEsol. Its other charges were started only there, and on another site its levels may differ.", "Aligned by the mean electrostatic potential, HSE06's valence-band top lies 0.32 eV below r²SCAN's, and its conduction-band bottom 0.15 eV above r²SCAN's, whose gap is 1.41 eV with the supercell's settings. Unless it is said below, a deep level stays put while those edges move, so its depth changes by that edge's shift.", "The level (−1/−2) isn't settled: at a charge of −1, its hole might trap itself in so polar a crystal, and no distortion that would trap it was calculated.", "At a charge of 0, with two unpaired electrons and 68% of the atoms' spin on four P, its 8 nearest P (at first 2.87 to 3.32 Å away) move by under 0.05 Å on average. At a charge of −2, its 8 nearest P (at first 2.87 to 3.32 Å away) move by under 0.05 Å on average.", "These further numbers aren't settled. A state at a charge of −1 isn't counted, since a carrier might trap itself more deeply. If it is counted, then by r²SCAN's own states, at +2, +1, 0, −1 and −2, (0/−1) lies 0.44 eV above the valence-band top, and (−1/−2) lies 0.76 eV above the valence-band top.", "Two or more of the vacancy's holes can bond the anions around it in many ways, and the search began from few of those. In our tests on cations' vacancies a wider one lowered some states by over 1 eV, and changed the stable charges of 25 of 38, mostly by adding a positive one low in the gap. So at the charges that hold that many holes the energy may be too high, and a stable charge or a level may be missing or wrong. A separate search, for the crystal's doping limits, found this defect lower, with a formation energy at the valence-band top of 3.14 eV at a charge of −1, though perhaps on another site. So a stable charge or a level may be missing or wrong here. Whether a charge more positive than −1 is stable isn't known, since that turns on an energy that this method can't give.", "These numbers aren't settled, and are only for information. The charges that came out stable are 0 and −2. With the Fermi level at the valence-band top, the formation energy came out at 4.18 eV at a charge of +2, 2.71 eV at 0 and 3.75 eV or less at −1. A bound isn't a run's energy, but that of the next charge with a weakly bound carrier added. Counted from the valence-band top, the runs put the level (0/−2) at 0.60 eV."]}, "run_times": {"this_property": ["Our DFT code, r²SCAN single point (13 atoms, 32 k-points): 10 s on 4 vCPUs (AMD EPYC).", "Our DFT code, HSE06 single point with band energies (13 atoms, 63 k-points, bands at 5 k-points): 3.4 min on 16 vCPUs (AMD EPYC).", "Our DFT code, r²SCAN single point with band energies (13 atoms, 63 k-points, bands at 4 k-points): 10 s on 4 vCPUs (AMD EPYC).", "Our DFT code, r²SCAN DFPT Γ-point phonons, permittivity and Born charges with their ground state (13 atoms, 84 k-points, further k-points of its own for the field's response): 61 s on 16 vCPUs (AMD EPYC).", "pydefect, finite-size charge corrections, 12 runs: 1 to 3 s each on 4 vCPUs (AMD EPYC), summing to 28 s.", "Its runs, timed or not, include those on the perfect crystal, and any on an element, but not those behind its hull of competing phases."]}}